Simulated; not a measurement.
{"formula": "CuCd2(PO4)2", "space_group": "P-1", "property": "effective masses", "method": {"name": "r²SCAN without spin–orbit coupling or phonons, as the bare bands' conductivity masses, averaged over each edge's carriers at 300 K", "program": "The DFT code and BoltzTraP2 26.3.1", "known_error": "We have no test on magnets or on bands as narrow as its electrons' and holes', whose masses depend strongly on the functional, and whose real carriers often hop as small polarons."}, "notes": ["A carrier's mass is the harmonic mean over directions.", "The distance to the next band is the least at one k-point, among the states within 0.1 eV of the edge.", "The moments are held in their order, which a real crystal may have lost at 300 K. Another order, even of nearly the same energy, can halve or double a heavy mass.", "Values are capped at 50 mₑ. A heavier mass is only rough, and the interpolation's noise can make it far too light.", "The remaining notes are on the crystal's structure and ground state.", "r²SCAN can choose the wrong magnetic order, or give one to a crystal that really has none."], "caution": "Some of these results are doubtful; see the notes after them.", "values": {"electron_mass_mₑ": 42, "electron_masses_by_direction_mₑ": {"along a": 15, "at 17° from the normal to the ac plane": "over 50", "at 18° from c": "over 50"}, "electron_density_of_states_mass_mₑ": 25, "effective_density_of_conduction_states_at_300_K_per_cm3": 3.1e+21, "distance_to_the_next_conduction_band_of_its_spin_eV": 1.15, "hole_mass_mₑ": 4.4, "hole_masses_by_direction_mₑ": {"at 7° from a": 1.6, "at 5° from [01−1]": 16, "at 20° from [011]": "over 50"}, "hole_density_of_states_mass_mₑ": 6.1, "effective_density_of_valence_states_at_300_K_per_cm3": 3.8e+20, "distance_to_the_next_valence_band_of_its_spin_eV": 0.48}, "structure": {"cell": {"a": 4.784, "b": 5.618, "c": 6.752, "alpha": 74.44, "beta": 86.59, "gamma": 70.13}, "sites": [["Cu", "1a", 0, 0, 0], ["Cd", "2i", 0.2964, 0.2813, 0.3096], ["P", "2i", 0.3726, 0.3171, 0.787], ["O", "2i", 0.204, 0.6028, 0.6767], ["O", "2i", 0.2301, 0.2236, 0.9929], ["O", "2i", 0.3091, 0.6941, 0.1621], ["O", "2i", 0.3801, 0.1333, 0.6519]], "relaxed_in": "r²SCAN", "starting_structure": "a measured one from the Crystallography Open Database"}, "ground_state": {"method": "r²SCAN", "program": "dft", "energy_above_hull_meV_per_atom": 0, "magnetic_order": "antiferromagnetic"}, "notes_on_the_results": {"notes": ["Electrons: 14.6 mₑ along a, 620 at 17° from the normal to the ac plane and 1200 at 18° from c, with a harmonic mean of 42.2. Their density-of-states mass, with all bands and valleys, is 24.7 mₑ. At the edge's own wavevector, the next band of its spin lies 2.44 eV higher. Among the states within 0.1 eV of the edge, that vertical distance falls to about 1.15 eV.", "Holes: 1.62 mₑ at 7° from a, 15.7 at 5° from [01−1] and 430 at 20° from [011], with a harmonic mean of 4.39. Their density-of-states mass, with all bands and valleys, is 6.12 mₑ. At the edge's own wavevector, the next band of its spin lies 0.61 eV lower. Among the states within 0.1 eV of the edge, that vertical distance falls to about 0.48 eV.", "The gap of these bands, 1.86 eV, is well under HSE06's, 4.11, but HSE06 can overstate the gaps of such compounds, so either may be the nearer.", "The magnetic cell is twice as large as the crystal's primitive cell. That folds the bands, so the next band can be the same one, brought from another wavevector.", "The remaining notes are on the crystal's structure and ground state.", "Without a U, the gap in r²SCAN of a compound with moments on an open d shell can be several times too narrow."]}, "run_times": {"this_property": ["r²SCAN single point with band energies, 6 runs (26 atoms, 120 k-points, spin-polarised): from 28 s (bands at 1 k-point) to 2.3 min (bands at 320 k-points) on 16 vCPUs (AMD EPYC), summing to 7.2 min.", "BoltzTraP2, band interpolation and Boltzmann transport (26 atoms, 4 bands, 553 irreducible k-points): 6 s on 4 vCPUs (AMD EPYC).", "Together these used 1.9 vCPU-hours."]}}